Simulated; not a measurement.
{"formula": "Er4Si2O7S3", "space_group": "I4_1/amd", "property": "effective masses", "method": {"name": "r²SCAN without spin–orbit coupling or phonons, as the bare bands' conductivity masses, averaged over each edge's carriers at 300 K", "program": "Our DFT code and BoltzTraP2 26.3.1", "known_error": "We have no test with 4f electrons in the core, and in our tests against HSE06 with spin–orbit coupling, r²SCAN's mean masses were 8% off for the electrons of 12 semiconductors and 13% off for the holes of nine, which were mostly too light."}, "notes": ["A carrier's mass is the harmonic mean over directions.", "The distance to the next band is the least at one k-point, among the states within 0.1 eV of the edge.", "A density-of-states mass gives the effective density of states at 300 K, and can lie under the conductivity mass where a band isn't parabolic.", "Real 4f levels, which are left out, can lie within the gap, and then take the place of a band edge.", "The remaining notes are on the crystal's structure and ground state.", "Er is calculated as trivalent, with its 4f electrons held in the core, so their moment and levels are left out. Its PAW file is pslibrary's, regenerated with an added f projector that was set by agreement with VASP.", "The gap in r²SCAN is usually too narrow, but the 4f levels that are left out, above all Pr's and Tb's, can really lie inside a wide gap, and make the real one narrower still."], "structure": {"origin_choice": 2, "cell": {"a": 11.568, "c": 13.473}, "sites": [["Er", "16g", 0.1723, 0.4223, 0.875], ["Er", "16h", 0, 0.0136, 0.3404], ["Si", "16h", 0, 0.1245, 0.0957], ["O", "8e", 0, 0.25, 0.1491], ["O", "16h", 0, 0.016, 0.1736], ["O", "32i", 0.1239, 0.1087, 0.041], ["S", "4a", 0, 0.75, 0.125], ["S", "4b", 0, 0.25, 0.375], ["S", "16f", 0.3542, 0, 0]], "relaxed_in": "r²SCAN", "starting_structure": "a measured one from the Crystallography Open Database"}, "values": {"electron_mass_mₑ": 1.4, "electron_masses_by_direction_mₑ": {"in the ab plane": 1.7, "along c": 0.94}, "electron_density_of_states_mass_mₑ": 1.4, "effective_density_of_conduction_states_at_300_K_per_cm3": 4.1e+19, "conduction_bottom_at": "Γ", "distance_to_the_next_conduction_band_eV": 0.22, "hole_mass_mₑ": 1.8, "hole_masses_by_direction_mₑ": {"in the ab plane": 1.9, "along c": 1.8}, "hole_density_of_states_mass_mₑ": 1.4, "effective_density_of_valence_states_at_300_K_per_cm3": 4.4e+19, "valence_top_at": "Γ", "distance_to_the_next_valence_band_eV": 0.05}, "ground_state": {"method": "r²SCAN", "program": "our DFT code", "energy_above_hull_meV_per_atom": 4, "magnetic_order_without_4f_moments": "none"}, "run_times": {"this_property": ["Our DFT code, r²SCAN single point with band energies, 5 runs (64 atoms, 16 k-points): from 16 s (bands at 12 k-points) to 3.9 min (bands at 320 k-points) on 16 vCPUs (AMD EPYC), summing to 9.7 min.", "BoltzTraP2, band interpolation and Boltzmann transport (64 atoms, 6 bands, 125 irreducible k-points): 3 s on 4 vCPUs (AMD EPYC).", "Together these used 2.6 vCPU-hours."]}}